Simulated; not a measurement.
{"conductor": "MoSi2 (C11b)", "grain_boundary": "asymmetric 60° boundary (-9 3 4)/(-5 -1 20)", "guest": "Mo in place of Si", "series": ["Mo in place of Si at the asymmetric 60° boundary (-9 3 4)/(-5 -1 20) of MoSi2 (C11b)", "1.66 guests per nm² at the asymmetric 60° boundary (-9 3 4)/(-5 -1 20) of MoSi2 (C11b)"], "method_of_the_energies": "Plane-wave PAW DFT in our DFT code, at 0 K, without vibrations or spin–orbit coupling. The periodic cell has 297 atoms, and two boundaries about 17 Å apart, which an inversion makes alike. r²SCAN relaxed its atoms (to 0.015 eV/Å, on a coarser mesh, and without the program's test for saddles) and its third vector. The energies are single points on a mesh of 16 k-points in the whole zone, in a single layer along the normal, with a Gaussian smearing of 0.15 eV extrapolated to none, and with the search for lower electronic states on. Those in PBEsol and RPBE are on r²SCAN's structures, scaled evenly to each method's own bulk volume. The plane waves fade out smoothly around 450 eV in r²SCAN, 450 eV in PBEsol and 450 eV in RPBE. The segregation energy is the mean cost of moving a guest to the boundary from the perfect crystal, so a negative one favours the boundary. In the perfect crystal the guest is the same antisite, which needn't be the way in which the crystal takes up that excess. It also started from a form that our separate search had found in another cell. That cell is fixed, and has 288 sites and 36 k-points. Any of the host's formula units that are gained or lost count at the bulk's energy. The clean boundary has the same cutoffs and k-points.", "method_of_the_resistance": "Landauer transmission at zero bias between two semi-infinite perfect crystals, from plane-wave PAW DFT in our DFT code, in r²SCAN, PBEsol and LAK (the meta-GGA of Lebeda, Aschebrock and Kümmel), all on one structure. The junction's potential comes from a slab of 510 atoms, with about 20 Å or more of each crystal, k-points that span 38 Å or more, a Gaussian smearing of 0.1 eV and no search for lower electronic states. Each crystal's potential comes from a bulk run of its own. The plane waves fade out smoothly around 450 eV in r²SCAN, 300 eV in PBEsol and 570 eV in LAK. The conductance per area, G, is averaged over the electrons' energies at 300 K, with the atoms at rest, and is summed over 114 inequivalent k-points in r²SCAN, on a fixed mesh of 16×14. With G₁ and G₂ the perfect crystals' ballistic conductances, the specific resistance is 1/G − (1/G₁ + 1/G₂)/2, a formula that takes the arriving electrons' directions to be randomised. 1 fΩ m² is 10⁻¹⁵ Ω m². The junction is one boundary of the periodic cell, cut midway to the next on each side, and not relaxed again. The program's second, refined self-consistent run was left out.", "structure_found_by": "The clean boundary is the lowest that r²SCAN relaxed after a search on learned potentials. Each of its repeats was given 2 guests. 4 independent searches, and one more from their best, made 8,921 trials on the learned PET-MAD-XS, many with annealing, that varied the guests' places and the host's atoms. The learned PET-MAD ranked the best, and another learned potential annealed the lowest again. r²SCAN relaxed 17 candidates, and this is the lowest that ended soundly, as the relaxation's mesh ranked them. No larger repeat was tried, and the search kept the boundary to a layer about 10 Å thick. The host could rebuild, so the added resistance includes any change of the host's own form, and the segregation energy any gain that the clean boundary's search had missed. A guest here is one more Mo atom and one Si atom fewer, on no fixed site.", "tests": "For three lone O and C atoms at such boundaries in Ru and Cu, finer meshes at the boundary changed the segregation energy by at most 0.025 eV (2.5%). A finer sum over k-points, with 15 Å of each crystal in place of 11, changed the added resistance by at most 3% of itself. Thicker grains weren't tested with a guest. Without one, grains about 1.7 times as thick changed the resistance by 7% in MoSi2, by 4% in Cu and by under 2% in seven other conductors. On 15 ordered grain boundaries in 11 conductors, 25 Å of each crystal in the slab changed the resistance by at most 0.5%. As a second code, SIESTA with TBtrans repeated 21 of our smaller general boundaries and faults in PBEsol, on the same structures and by the same formula. Of those, 9 had guests, and all were drawn at random. Our DFT code's whole resistance differed from SIESTA's by a median 0.9%, and by at most 19%.", "lab_check": "We found no usable measurement of what a known amount of an impurity adds to a boundary's resistance. On elemental metals' clean boundaries this method missed its lab check, as in earlier studies, since real polycrystals resisted up to several times as much. These energies haven't been compared with measurements.", "geometry": {"chosen": "At random, from the boundaries with unlike planes on the two sides that fit a small periodic cell, are turned by over 15° and lie over 10° from a symmetric one. It stands for a general boundary, but isn't a draw from a real film's.", "lower grain": {"plane": "(-9 3 4)", "along_x": "[-1 -3 0]"}, "upper grain": {"plane": "(-5 -1 20)", "along_x": "[-3 -5 -1]"}, "disorientation_deg": 60, "that_smallest_equivalent_rotation's_axis_from_the_boundary's_normal_deg": 64, "largest_strain_of_either_grain_in_the_plane_percent": 0.14, "r²SCAN_lattice_constants_A": [3.202, 3.202, 7.818]}, "doubts": ["The added resistance includes any change of the host's own form, which wasn't told apart from the guests' effect.", "Some of these results are doubtful; see the notes after them."], "guests_per_nm2": 1.66, "Mo_atoms_beyond_the_formula's_per_nm2": 2.5, "segregation_energy_eV": {"r²SCAN": -3.79, "PBEsol": -3.57, "RPBE": -3.47}, "resistance": {"r²SCAN": {"specific_resistance_fOhm_m2": 19.7, "conductance_per_fOhm_m2": 0.03629, "perfect_crystal's_ballistic_conductance_per_fOhm_m2": {"lower grain": 0.117, "upper grain": 0.138}, "percent_of_channels_reflected": {"lower grain": 69.1, "upper grain": 73.7}, "percent_that_must_reflect_for_want_of_a_channel_at_the_same_wavevector_of_this_cell": {"lower grain": 25.0, "upper grain": 36.0}, "change_in_the_resistance_on_every_other_k_point_percent": 2.3}, "PBEsol": {"specific_resistance_fOhm_m2": 16.3, "conductance_per_fOhm_m2": 0.04289, "perfect_crystal's_ballistic_conductance_per_fOhm_m2": {"lower grain": 0.129, "upper grain": 0.157}, "percent_of_channels_reflected": {"lower grain": 66.7, "upper grain": 72.7}, "percent_that_must_reflect_for_want_of_a_channel_at_the_same_wavevector_of_this_cell": {"lower grain": 18.0, "upper grain": 33.0}, "change_in_the_resistance_on_every_other_k_point_percent": -3.4}, "LAK": {"specific_resistance_fOhm_m2": 24.5, "conductance_per_fOhm_m2": 0.02995, "perfect_crystal's_ballistic_conductance_per_fOhm_m2": {"lower grain": 0.105, "upper grain": 0.121}, "percent_of_channels_reflected": {"lower grain": 71.6, "upper grain": 75.2}, "percent_that_must_reflect_for_want_of_a_channel_at_the_same_wavevector_of_this_cell": {"lower grain": 34.0, "upper grain": 42.0}, "change_in_the_resistance_on_every_other_k_point_percent": 11.2}}, "its_range_across_methods_as_percent_of_their_mean": 40.9, "resistivity_that_one_such_boundary_across_a_line_every_10_nm_would_add_uOhm_cm": {"r²SCAN": 197, "PBEsol": 163, "LAK": 245}, "the_clean_boundary": {"r²SCAN_energy_J_m2": 1.73, "specific_resistance_fOhm_m2": {"r²SCAN": 21.0, "PBEsol": 18.5, "LAK": 26.2}}, "added_resistance": {"fOhm_m2": {"r²SCAN": -1.3, "PBEsol": -2.2, "LAK": -1.7}, "as_percent_of_the_clean": {"r²SCAN": -6.4, "PBEsol": -11.9, "LAK": -6.4}, "agreement": "Every method has the resistance fall.", "fOhm_m2_on_every_other_k_point": {"r²SCAN": -1.1, "PBEsol": -2.0, "LAK": -2.1}}, "the_boundary": {"about": "In r²SCAN, against the perfect crystal with as many atoms, so that the excess volume and the changes in pairs include the change of composition. An atom is disturbed if its dozen or so nearest neighbours lie, as a root mean square, over 0.26 Å from their places on either side, where one of the wrong element counts as missing. A guest's neighbours reach to 1.25 times its shortest bond to another element, allowing for the atoms' sizes.", "the_guest_in_the_bulk": {"sort": "in an atom's place", "neighbours_A": [["Mo", 2.53], ["Mo", 2.61], ["Si", 2.61], ["Mo", 2.62], ["Mo", 2.63], ["Si", 2.64], ["Si", 2.69], ["Si", 2.69], ["Mo", 2.73], ["Si", 2.77], ["Si", 3.08], ["Si", 3.09]], "Voronoi_volume_A3": 13.9}, "with_the_guests": {"repeat's_area_A2": 120.6, "excess_volume_A3_per_A2": 0.31, "disturbed_atoms_per_nm2": 42.3, "thickness_of_their_layer_A": 7.5, "change_in_pairs_within_2.92_A_per_nm2": {"Si–Si": -9.9, "Si–Mo": -9.9, "Mo–Mo": 4.1}, "shortest_distances_A": {"Si–Si": {"here": 2.24, "in_the_bulk": 2.58}, "Si–Mo": {"here": 2.41, "in_the_bulk": 2.6}, "Mo–Mo": {"here": 2.6, "in_the_bulk": 3.2}}, "roomiest_hole's_distance_to_its_atoms_A": {"here": 2.16, "in_the_bulk": 1.73}}, "clean": {"repeat's_area_A2": 120.6, "excess_volume_A3_per_A2": 0.3, "disturbed_atoms_per_nm2": 37.3, "thickness_of_their_layer_A": 6.8, "change_in_pairs_within_2.92_A_per_nm2": {"Si–Si": -2.5, "Si–Mo": -14.9, "Mo–Mo": 0.8}, "shortest_distances_A": {"Si–Si": {"here": 2.27, "in_the_bulk": 2.58}, "Si–Mo": {"here": 2.43, "in_the_bulk": 2.6}, "Mo–Mo": {"here": 2.59, "in_the_bulk": 3.2}}, "roomiest_hole's_distance_to_its_atoms_A": {"here": 2.07, "in_the_bulk": 1.73}}}, "structure": {"repeat_in_the_plane_A": [[10.1225, 0.0, 0.0], [1.0175, 11.9165, 0.0]], "lower_crystal": {"fills_the_heights_below_A": 0.0, "vectors_A": [[10.1225, 0.0, 0.0], [1.0175, 11.9165, 0.0], [2.0227, -4.0297, 0.3325]], "atoms_A": [["Mo", 2.027, 6.045, -0.499], ["Si", 2.028, 8.631, -0.053], ["Si", 2.029, 11.172, 0.385]]}, "atoms_between_A": [["Si", 9.108, 3.29, 0.055], ["Mo", 7.089, 9.902, 0.165], ["Si", 4.054, 4.599, 0.28], ["Si", 2.033, 11.173, 0.383], ["Mo", 9.111, 5.873, 0.5], ["Si", 6.068, 0.572, 0.62], ["Si", 4.056, 7.142, 0.718], ["Mo", 1.016, 1.843, 0.827], ["Si", 9.11, 8.458, 0.944], ["Si", 6.071, 3.118, 1.053], ["Mo", 4.057, 9.725, 1.164], ["Si", 1.02, 4.428, 1.273], ["Si", 9.115, 11.003, 1.381], ["Mo", 6.072, 5.7, 1.499], ["Si", 3.041, 0.395, 1.602], ["Si", 1.02, 6.97, 1.711], ["Mo", 8.097, 1.674, 1.828], ["Si", 6.071, 8.282, 1.957], ["Si", 3.04, 2.942, 2.057], ["Mo", 1.021, 9.56, 2.147], ["Si", 8.092, 4.256, 2.283], ["Si", 6.074, 10.827, 2.387], ["Mo", 3.037, 5.527, 2.49], ["Si", 0.008, 0.234, 2.601], ["Si", 8.095, 6.801, 2.711], ["Mo", 5.058, 1.497, 2.828], ["Si", 3.045, 8.109, 2.941], ["Si", 10.134, 2.786, 3.034], ["Mo", 8.103, 9.388, 3.148], ["Si", 5.048, 4.074, 3.295], ["Si", 3.045, 10.653, 3.388], ["Mo", 10.124, 5.359, 3.476], ["Si", 7.087, 0.062, 3.59], ["Si", 5.047, 6.613, 3.746], ["Mo", 2.021, 1.322, 3.803], ["Si", 10.143, 7.942, 3.905], ["Si", 7.075, 2.608, 4.053], ["Mo", 5.067, 9.208, 4.18], ["Si", 2.041, 3.907, 4.289], ["Si", 10.152, 10.497, 4.34], ["Mo", 7.075, 5.193, 4.48], ["Si", 5.066, 11.805, 4.6], ["Si", 2.033, 6.446, 4.729], ["Mo", 9.124, 1.183, 4.796], ["Si", 7.08, 7.764, 4.925], ["Mo", 2.023, 9.038, 5.13], ["Si", 3.999, 2.439, 5.145], ["Si", 9.085, 3.735, 5.284], ["Si", 7.077, 10.333, 5.36], ["Mo", 4.051, 5.001, 5.488], ["Si", 2.066, 11.63, 5.616], ["Si", 9.121, 6.273, 5.648], ["Mo", 6.064, 0.984, 5.795], ["Si", 4.031, 7.568, 5.957], ["Si", 1.039, 2.284, 5.998], ["Mo", 9.124, 8.894, 6.092], ["Si", 6.064, 3.584, 6.288], ["Mo", 0.964, 4.852, 6.444], ["Si", 4.004, 10.132, 6.469], ["Si", 9.193, 11.554, 6.482], ["Si", 6.054, 6.104, 6.767], ["Mo", 3.054, 0.787, 6.783], ["Si", 1.014, 7.402, 6.938], ["Si", 8.061, 2.145, 7.09], ["Mo", 6.108, 8.696, 7.185], ["Si", 1.075, 10.013, 7.327], ["Mo", 8.116, 4.693, 7.434], ["Si", 6.046, 11.32, 7.631], ["Si", 8.177, 7.216, 7.726], ["Mo", 10.109, 0.704, 7.801], ["Si", 2.928, 5.815, 7.804], ["Si", 5.052, 2.004, 7.978], ["Mo", 2.558, 3.1, 8.05], ["Si", 8.251, 10.053, 8.053], ["Mo", 2.996, 8.385, 8.117], ["Si", 10.06, 3.269, 8.271], ["Mo", 5.018, 4.54, 8.502], ["Si", 10.087, 5.858, 8.678], ["Mo", 7.134, 0.498, 8.682], ["Si", 4.939, 7.07, 8.913], ["Mo", 9.972, 8.443, 9.106], ["Si", 4.94, 9.829, 9.33], ["Mo", 2.423, 10.617, 9.468], ["Si", 7.287, 8.619, 9.522], ["Si", 10.037, 11.009, 9.617], ["Si", 1.562, 1.203, 9.756], ["Mo", 3.982, 0.463, 9.787], ["Si", 9.022, 1.777, 9.981], ["Mo", 6.526, 2.591, 10.094], ["Si", 3.961, 3.044, 10.246], ["Si", 1.45, 3.776, 10.303], ["Si", 6.63, 5.072, 10.363], ["Mo", 9.042, 4.311, 10.497], ["Si", 3.912, 5.598, 10.674], ["Mo", 1.403, 6.331, 10.757], ["Si", 9.006, 6.863, 10.923], ["Si", 1.46, 8.849, 11.101], ["Mo", 3.935, 8.16, 11.133], ["Si", 6.363, 7.429, 11.184], ["Si", 8.982, 9.493, 11.348], ["Mo", 6.444, 10.037, 11.492], ["Si", 3.951, 10.781, 11.528], ["Si", 1.431, 11.437, 11.665], ["Si", 5.523, 0.725, 11.749], ["Mo", 7.996, 0.125, 11.777], ["Si", 2.963, 1.418, 11.983], ["Mo", 0.435, 2.096, 12.069], ["Si", 8.009, 2.704, 12.212], ["Si", 5.487, 3.368, 12.324], ["Mo", 2.943, 3.998, 12.452], ["Si", 0.431, 4.672, 12.521], ["Si", 7.997, 5.259, 12.689], ["Mo", 5.461, 5.901, 12.81], ["Si", 2.936, 6.567, 12.873], ["Si", 10.535, 7.234, 12.977], ["Mo", 8.0, 7.834, 13.13], ["Si", 5.452, 8.52, 13.225], ["Si", 2.922, 9.15, 13.32], ["Mo", 10.53, 9.789, 13.426], ["Si", 8.001, 10.427, 13.532], ["Si", 5.472, 11.086, 13.65], ["Mo", 2.94, 11.722, 13.773], ["Si", 9.513, 0.449, 13.833], ["Si", 6.972, 1.075, 13.971], ["Mo", 4.464, 1.724, 14.087], ["Si", 1.934, 2.36, 14.189], ["Si", 9.521, 3.02, 14.32], ["Mo", 6.991, 3.647, 14.447], ["Si", 4.455, 4.272, 14.542], ["Si", 1.922, 4.949, 14.661], ["Mo", 9.524, 5.587, 14.774], ["Si", 6.994, 6.211, 14.885], ["Si", 4.449, 6.868, 15.006], ["Mo", 1.922, 7.517, 15.094], ["Si", 9.526, 8.154, 15.199], ["Si", 6.98, 8.803, 15.342], ["Mo", 4.453, 9.437, 15.436], ["Si", 1.928, 10.086, 15.521], ["Si", 9.512, 10.731, 15.657], ["Mo", 6.989, 11.368, 15.766], ["Si", 3.448, 0.089, 15.854], ["Si", 0.905, 0.742, 15.985], ["Mo", 8.504, 1.382, 16.086], ["Si", 5.98, 2.011, 16.191], ["Si", 3.439, 2.664, 16.323], ["Mo", 0.914, 3.313, 16.418], ["Si", 8.51, 3.948, 16.524], ["Si", 5.967, 4.597, 16.663], ["Mo", 3.442, 5.24, 16.759]], "upper_crystal": {"fills_the_heights_above_A": 16.808, "vectors_A": [[10.1225, 0.0, 0.0], [1.0175, 11.9165, 0.0], [2.5322, 1.9283, 0.3319]], "atoms_A": [["Mo", 3.442, 5.24, 16.759], ["Si", 2.429, 6.185, 18.984], ["Si", 1.434, 7.113, 21.171]]}}, "notes_on_the_results": {"doubts": ["This crystal has few states at its Fermi level, so a defect's energy settles slowly with the cell. Neither the bulk's cell nor the boundary's is shown to be large enough for the segregation energy.", "Fewer than two of the independent searches ended on a form that r²SCAN puts within 0.03 J/m² of this one, so a lower one may well exist.", "This conductor has so few channels that over a quarter find none across the boundary at the same wavevector of this repeat. A boundary with no short repeat may resist quite differently.", "In r²SCAN, PBEsol and LAK: a crystal has few channels. ", "Of the clean boundary. In LAK: the sum over k-points may be over 5% off."]}, "run_times": ["search for the boundary's low forms, on the learned potentials PET-MAD-XS and PET-MAD, 5 runs: 6,726 to 6,773 s each on 32 vCPUs (AMD EPYC, Intel Xeon).", "anneals by molecular dynamics, and relaxations with a learned potential, and not DFT (297 atoms): 678 s on one shared H100.", "r²SCAN relaxation of a form of the boundary, in our DFT code, 17 runs (297 atoms): 213 to 753 s each on 16 vCPUs (AMD EPYC, AMD EPYC 9755, AMD EPYC 9R45, Intel Xeon, Intel Xeon 6975P-C).", "r²SCAN relaxation of the guest in the perfect crystal, in our DFT code, 2 runs (288 atoms): 18 to 22 s each on one H100.", "r²SCAN single point of the perfect supercell, in our DFT code, 2 runs (288 atoms): 12 to 54 s each on one H100.", "r²SCAN single point of the guest in the perfect crystal, in our DFT code, 2 runs (288 atoms): 98 to 148 s each on one H100.", "PBEsol relaxation of the bulk, in our DFT code (3 atoms): 36 s on 16 vCPUs (AMD EPYC).", "PBEsol single point of the guest in the perfect crystal, in our DFT code (288 atoms): 56 s on one H100.", "PBEsol single point of the perfect supercell, in our DFT code (288 atoms): 28 s on one H100.", "RPBE relaxation of the bulk, in our DFT code (3 atoms): 35 s on 16 vCPUs (AMD EPYC).", "RPBE single point of the guest in the perfect crystal, in our DFT code (288 atoms): 58 s on one H100.", "RPBE single point of the perfect supercell, in our DFT code (288 atoms): 27 s on one H100.", "r²SCAN single point of the bicrystal with its guests, in our DFT code (297 atoms): 3,514 s on 32 vCPUs (Intel Xeon).", "r²SCAN single points of the grains' perfect crystals, in our DFT code (3 atoms): 10 s on one H200.", "PBEsol single point of the bicrystal with its guests, in our DFT code (297 atoms): 1,386 s on 32 vCPUs (Intel Xeon).", "PBEsol single points of the grains' perfect crystals, in our DFT code (3 atoms): 12 s on one H200.", "RPBE single point of the bicrystal with its guests, in our DFT code (297 atoms): 2,442 s on 32 vCPUs (Intel Xeon).", "RPBE single points of the grains' perfect crystals, in our DFT code (3 atoms): 15 s on one H200.", "r²SCAN single point of the bicrystal, in our DFT code (297 atoms): 92 s on one H200.", "PBEsol single point of the bicrystal, in our DFT code (297 atoms): 47 s on one H200.", "RPBE single point of the bicrystal, in our DFT code (297 atoms): 51 s on one H200.", "r²SCAN transmission in our DFT code, 2 runs (510 atoms): 473 to 484 s each on one H100.", "PBEsol transmission in our DFT code, 2 runs (510 atoms): 451 to 571 s each on one H100.", "LAK transmission in our DFT code (510 atoms): 1,554 s on one H100.", "LAK transmission in our DFT code (510 atoms): 513 s on one H200."]}